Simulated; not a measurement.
{"material": "amorphous SiO₂/largely crystalline HfO₂ with an oxide layer of 75% Ba and 25% Dy", "family": "dipole layers between amorphous silica and largely crystalline hafnia", "design": {"dopant": "Ba", "codopant": "Dy", "share": 25}, "added_cations_1e14_per_cm2": {"Ba": 5.44, "Dy": 1.81}, "method": "Learned potentials made this structure. NEP89 quenched the two films, and PET-MAD relaxed them, and then, with every mass set to 25 u, melted the middle of the stack at 5000 K, held it at 3200 K for 4.5 ps, cooled it to 1400 K in 9 ps and then to 100 K, and relaxed it. r²SCAN in our DFT code at 500 eV (PAW, Γ point, dipole correction) then relaxed it for up to 12 steps, towards 0.12 eV/Å. Atoms tagged 0 stayed where the potentials put them, and those tagged 2 moved as one body. The undoped stacks' and crystalline oxides' values were calculated beforehand in our DFT code, with the same PAW files. A threshold shift is the vacuum step of a blank, which is the same stack with a layer of HfO₂, less this stack's. The learned potential is poor for open 4f shells, so it melted Y in place of Dy, and only the DFT relaxation tells the two apart. There Dy is trivalent, with its 4f electrons held in the core, so their levels are left out of the gap.", "check_against_measurements": "This method missed its check: for six elements, differences between mean shifts were 0.32 V off, where 0.25 was allowed and predicting no change gives 0.44. That supports a large change's direction, and not its size. The other quantities are unchecked. No measured shift was compared for Ba. Measured with Dy alone, in other stacks: about −0.25 V from a 1 nm cap, of which an unknown share reached the interface (Van Elshocht et al., Journal of Vacuum Science and Technology B 27, 209, 2009).", "limits": "There is no silicon channel, gate metal or fixed charge, and the layer was put at the interface by hand. The potentials have no explicit long-range electrostatics. PET-MAD's energies favour large dipoles more than r²SCAN's do, so it probably exaggerates differences between layers. The slab's free faces can set its gap. The melt's height is fixed by an assumed volume for each oxide, which the added thickness mostly repeats.", "note": "This is one small glass. Its step scatters from glass to glass by 0.6 to 1.2 V, depending on the layer, so only the mean of many is a prediction. A state's shares are as our DFT code divides it among the atoms, and another division would give other shares.", "caution": "Some of these results are doubtful; see the notes after them.", "zero_of_the_shifts": "The blank only adds HfO₂ to HfO₂, which should shift nothing, yet its vacuum step lies 0.26 ± 0.05 V from that of the stack with no layer, for an unknown cause. So the zero of these shifts is unsure by about that much, and those from the blank were mostly more negative than the measured ones.", "threshold_shift_of_all_cells_V": {"mean": -1.202, "standard_error": 0.08, "cells": 128, "mean_from_the_stack_with_no_layer": -0.937}, "r2SCAN": {"vacuum_step_hafnia_less_silica_eV": 0.14, "slab_gap_eV": 3.348, "highest_filled_state_shares": {"O": 0.95, "Si": 0.04, "Hf": 0.01, "Ba": 0.01, "Dy": 0.0}, "lowest_empty_state_shares": {"O": 0.66, "Si": 0.3, "Hf": 0.0, "Ba": 0.03, "Dy": 0.0}, "threshold_shift_V": -1.563, "largest_force_left_eV_per_angstrom": 0.071, "dopants": {"Ba": {"effective_coordination_number": 5.88, "oxygen_bond_angstrom": 2.738, "share_of_its_oxygens_on_Si": 0.71, "share_of_its_oxygens_on_Hf": 0.35}, "Dy": {"effective_coordination_number": 5.92, "oxygen_bond_angstrom": 2.338, "share_of_its_oxygens_on_Si": 0.38, "share_of_its_oxygens_on_Hf": 0.69}}, "Si_O_Si_bridges": 42, "oxygens_on_one_Si": 12, "O_O_bonds": 0}, "structure_from_the_learned_potentials": {"cell_angstrom": [10.5, 10.5, 30.0], "elements": "O O Si O O O O O O Si Si O Si Si Si O O O Si O O O Si O O O Si Si O O Si O O O Si O Si O O Si O O O O O Si O Si O Si Si O O Si Si Si O O O O O Si O O O O Si Si O O O O Hf Hf O Hf O O Hf O Hf O O Hf Hf O Hf O Hf O O O O O O Hf O O O O O Hf O Hf O O Hf Hf O O Hf O O O O O O O O O Hf O O O O Hf O O Hf Hf Hf O O Hf O Hf Hf O O O O O Hf O Ba O Dy O Ba O Ba O Ba O Dy Ba O O O Ba O", "tags": "10000100011111010100010000011110100100011101110110011100100100010010101011121212111122212122221111112211112121212221212212112212111122222222112211111111111111111", "positions_angstrom": [[4.579, 3.91, 10.196], [2.27, 1.735, 8.67], [4.449, 5.534, 6.472], [8.019, 7.15, 5.48], [8.524, 3.012, 6.704], [7.614, 2.291, 10.411], [5.318, 6.712, 5.732], [0.569, 9.319, 8.92], [6.514, 10.289, 7.97], [3.48, 2.389, 9.8], [4.099, 9.039, 13.287], [5.578, 9.014, 9.87], [10.441, 2.098, 12.87], [6.144, 10.38, 15.082], [6.81, 8.898, 8.787], [8.668, 4.448, 11.34], [5.598, 1.404, 6.107], [8.321, 9.058, 9.45], [6.651, 0.181, 6.372], [6.735, 7.722, 7.678], [9.37, 0.597, 8.123], [10.102, 2.257, 11.281], [8.494, 4.187, 7.817], [1.124, 5.967, 8.595], [9.398, 8.479, 7.171], [2.342, 7.92, 7.449], [1.857, 1.486, 7.082], [8.967, 3.099, 10.401], [1.061, 3.311, 13.19], [6.81, 6.19, 10.533], [1.341, 10.335, 14.332], [7.057, 4.287, 8.517], [5.579, 9.565, 13.667], [2.818, 5.676, 6.378], [5.484, 4.293, 8.862], [8.521, 6.898, 12.503], [4.62, 2.615, 6.605], [8.17, 0.663, 5.935], [8.886, 5.684, 7.401], [4.281, 10.006, 10.219], [1.599, 7.366, 10.82], [3.956, 7.39, 13.467], [1.88, 10.378, 6.85], [4.441, 1.13, 10.279], [2.617, 2.786, 11.131], [0.722, 6.216, 10.159], [4.791, 5.529, 8.068], [8.299, 6.056, 11.151], [2.855, 9.763, 14.015], [1.972, 9.331, 8.084], [1.638, 6.504, 7.129], [1.236, 0.688, 15.668], [0.822, 0.7, 12.992], [3.87, 5.763, 14.011], [9.27, 1.555, 6.8], [6.573, 7.714, 6.058], [9.618, 6.559, 10.198], [0.367, 1.914, 6.523], [4.869, 4.063, 5.872], [3.878, 9.351, 11.657], [4.868, 2.918, 8.206], [9.285, 6.987, 6.518], [3.149, 9.836, 9.076], [5.325, 5.105, 13.992], [9.59, 3.572, 8.845], [6.321, 9.27, 5.585], [1.944, 4.006, 12.001], [9.541, 9.507, 8.427], [6.181, 1.475, 14.611], [3.066, 2.214, 6.285], [1.056, 4.816, 10.939], [0.346, 6.641, 6.127], [4.579, 4.57, 20.376], [8.483, 4.596, 20.328], [9.515, 1.973, 16.999], [3.038, 0.768, 22.983], [10.358, 3.638, 19.716], [8.287, 9.86, 22.504], [4.545, 9.632, 20.37], [6.536, 7.455, 24.518], [9.804, 1.847, 19.024], [6.557, 2.372, 17.235], [10.0, 5.874, 20.911], [6.502, 1.48, 18.99], [10.037, 6.016, 22.994], [3.033, 4.642, 24.468], [8.29, 3.351, 24.091], [0.484, 9.227, 18.268], [4.788, 8.603, 24.088], [8.393, 5.647, 18.669], [1.288, 7.132, 22.702], [4.786, 1.887, 22.697], [4.788, 7.134, 22.7], [3.035, 9.892, 24.451], [7.971, 2.729, 19.767], [8.43, 9.668, 20.421], [9.968, 0.662, 20.78], [7.778, 10.304, 15.469], [8.302, 0.324, 18.734], [2.727, 3.61, 19.941], [10.036, 7.454, 24.517], [3.037, 6.015, 22.994], [3.019, 0.616, 20.859], [1.311, 5.059, 20.253], [6.542, 0.176, 20.785], [1.032, 6.158, 18.653], [6.536, 6.018, 22.991], [3.272, 1.931, 18.979], [10.041, 2.202, 24.511], [5.198, 9.783, 16.195], [8.287, 8.606, 24.089], [6.121, 6.529, 16.799], [8.292, 4.61, 22.511], [1.291, 1.886, 22.692], [1.283, 9.858, 22.504], [4.696, 0.389, 18.79], [6.54, 9.898, 24.46], [2.818, 8.774, 19.804], [4.793, 9.859, 22.505], [10.042, 4.644, 24.469], [1.238, 9.898, 20.122], [3.037, 2.198, 24.518], [6.556, 5.528, 20.728], [10.197, 8.59, 20.531], [4.783, 4.608, 22.512], [4.787, 3.351, 24.093], [5.126, 2.692, 19.884], [6.538, 4.645, 24.462], [6.548, 6.676, 18.721], [7.889, 2.191, 15.666], [9.934, 7.406, 18.716], [3.085, 5.901, 20.914], [8.286, 7.135, 22.7], [10.039, 0.767, 22.984], [6.537, 2.204, 24.514], [1.288, 8.602, 24.089], [6.537, 0.769, 22.986], [3.04, 7.452, 24.52], [10.037, 9.896, 24.459], [8.289, 1.886, 22.698], [7.986, 8.063, 19.382], [1.311, 1.228, 18.871], [1.29, 3.35, 24.09], [1.288, 4.606, 22.509], [6.394, 3.072, 12.511], [5.326, 8.102, 19.383], [9.819, 9.846, 16.445], [7.414, 4.035, 15.367], [4.271, 6.668, 10.782], [3.006, 5.02, 12.735], [10.18, 8.786, 11.92], [9.236, 2.18, 13.923], [1.38, 3.268, 16.091], [3.556, 2.875, 17.273], [5.313, 4.36, 16.472], [7.915, 6.602, 15.011], [5.014, 5.215, 18.585], [9.323, 7.767, 16.871], [0.278, 9.119, 14.472], [3.611, 8.165, 17.227], [3.245, 5.532, 15.466]]}, "structure_after_r2SCAN": {"cell_angstrom": [10.5, 10.5, 30.0], "elements": "O O Si O O O O O O Si Si O Si Si Si O O O Si O O O Si O O O Si Si O O Si O O O Si O Si O O Si O O O O O Si O Si O Si Si O O Si Si Si O O O O O Si O O O O Si Si O O O O Hf Hf O Hf O O Hf O Hf O O Hf Hf O Hf O Hf O O O O O O Hf O O O O O Hf O Hf O O Hf Hf O O Hf O O O O O O O O O Hf O O O O Hf O O Hf Hf Hf O O Hf O Hf Hf O O O O O Hf O Ba O Dy O Ba O Ba O Ba O Dy Ba O O O Ba O", "tags": "10000100011111010100010000011110100100011101110110011100100100010010101011121212111122212122221111112211112121212221212212112212111122222222112211111111111111111", "positions_angstrom": [[4.319, 3.833, 10.1], [2.27, 1.735, 8.67], [4.449, 5.534, 6.472], [8.019, 7.15, 5.48], [8.524, 3.012, 6.704], [7.539, 2.053, 10.135], [5.318, 6.712, 5.732], [0.569, 9.319, 8.92], [6.514, 10.289, 7.97], [3.396, 2.359, 9.836], [4.012, 8.816, 13.13], [5.589, 8.988, 9.871], [10.325, 1.822, 12.646], [6.011, 10.064, 14.757], [6.81, 8.898, 8.787], [8.42, 4.184, 11.268], [5.598, 1.404, 6.107], [8.32, 9.036, 9.437], [6.651, 0.181, 6.372], [6.735, 7.722, 7.678], [9.37, 0.597, 8.123], [10.02, 2.06, 11.066], [8.494, 4.187, 7.817], [1.124, 5.967, 8.595], [9.398, 8.479, 7.171], [2.342, 7.92, 7.449], [1.857, 1.486, 7.082], [8.855, 2.902, 10.27], [0.79, 3.136, 13.062], [6.293, 5.536, 10.351], [1.272, 10.147, 14.075], [7.057, 4.287, 8.517], [5.55, 9.282, 13.307], [2.818, 5.676, 6.378], [5.484, 4.293, 8.862], [7.905, 6.707, 12.146], [4.62, 2.615, 6.605], [8.17, 0.663, 5.935], [8.886, 5.684, 7.401], [4.27, 9.963, 10.222], [1.015, 7.231, 10.875], [3.814, 7.175, 13.251], [1.88, 10.378, 6.85], [4.389, 1.092, 10.328], [2.451, 2.644, 11.136], [0.338, 6.036, 10.075], [4.791, 5.529, 8.068], [7.859, 5.699, 10.915], [2.8, 9.578, 13.867], [1.972, 9.331, 8.084], [1.638, 6.504, 7.129], [1.07, 0.56, 15.353], [0.768, 0.471, 12.701], [3.585, 5.585, 13.816], [9.27, 1.555, 6.8], [6.573, 7.714, 6.058], [9.204, 6.214, 9.972], [0.367, 1.914, 6.523], [4.869, 4.063, 5.872], [3.72, 9.164, 11.517], [4.868, 2.918, 8.206], [9.285, 6.987, 6.518], [3.149, 9.836, 9.076], [4.94, 4.743, 13.798], [9.59, 3.572, 8.845], [6.321, 9.27, 5.585], [1.669, 3.856, 11.883], [9.541, 9.507, 8.427], [5.965, 1.162, 14.307], [3.066, 2.214, 6.285], [0.789, 4.633, 10.785], [0.346, 6.641, 6.127], [4.367, 4.321, 19.883], [8.286, 4.357, 19.83], [9.325, 1.75, 16.592], [2.833, 0.532, 22.474], [10.159, 3.41, 19.224], [8.083, 9.624, 21.995], [4.362, 9.383, 19.877], [6.332, 7.219, 24.008], [9.611, 1.611, 18.599], [6.388, 2.188, 16.836], [9.798, 5.661, 20.379], [6.312, 1.233, 18.557], [9.832, 5.78, 22.485], [2.829, 4.406, 23.959], [8.086, 3.115, 23.582], [0.412, 8.907, 17.81], [4.584, 8.367, 23.579], [8.201, 5.371, 18.146], [1.084, 6.896, 22.193], [4.581, 1.65, 22.188], [4.583, 6.898, 22.19], [2.831, 9.656, 23.942], [7.782, 2.472, 19.334], [8.231, 9.402, 19.934], [9.771, 0.402, 20.301], [7.641, 10.046, 15.123], [8.131, 0.057, 18.249], [2.52, 3.362, 19.422], [9.831, 7.218, 24.008], [2.833, 5.779, 22.485], [2.831, 0.379, 20.348], [1.122, 4.804, 19.774], [6.349, -0.073, 20.289], [0.849, 5.856, 18.129], [6.332, 5.782, 22.482], [3.087, 1.659, 18.498], [9.837, 1.965, 24.002], [5.034, 9.374, 15.782], [8.083, 8.37, 23.58], [5.966, 6.212, 16.331], [8.088, 4.374, 22.002], [1.087, 1.65, 22.183], [1.078, 9.622, 21.995], [4.52, 0.146, 18.298], [6.335, 9.662, 23.951], [2.633, 8.493, 19.413], [4.588, 9.623, 21.996], [9.838, 4.408, 23.96], [1.064, 9.65, 19.656], [2.833, 1.962, 24.008], [6.359, 5.285, 20.209], [10.002, 8.352, 20.034], [4.578, 4.372, 22.003], [4.582, 3.115, 23.584], [4.92, 2.445, 19.408], [6.333, 4.409, 23.953], [6.35, 6.425, 18.248], [7.709, 1.892, 15.282], [9.761, 7.13, 18.275], [2.881, 5.657, 20.404], [8.081, 6.899, 22.191], [9.835, 0.531, 22.475], [6.333, 1.968, 24.004], [1.083, 8.366, 23.58], [6.333, 0.533, 22.477], [2.835, 7.216, 24.011], [9.832, 9.66, 23.95], [8.084, 1.65, 22.189], [7.801, 7.784, 18.917], [1.107, 0.983, 18.406], [1.086, 3.114, 23.581], [1.083, 4.37, 22.0], [6.145, 2.854, 12.286], [5.141, 7.871, 18.877], [9.691, 9.656, 16.113], [7.211, 3.696, 14.806], [3.68, 6.564, 10.545], [2.644, 4.971, 12.559], [9.632, 8.638, 11.935], [9.047, 1.762, 13.59], [1.144, 3.202, 15.88], [3.382, 2.624, 16.802], [5.124, 4.035, 16.066], [7.795, 6.234, 14.718], [4.774, 4.997, 18.105], [9.166, 7.548, 16.44], [0.224, 8.912, 14.218], [3.287, 7.738, 16.861], [2.912, 5.452, 15.251]]}, "notes_on_the_results": {"known_limit": "Where our DFT code holds a lanthanide's 4f shell in the core, it uses pslibrary's PAW files with an added f projector. That projector was set by agreement with VASP, so a repeat in VASP isn't wholly independent. "}, "run_times": ["melt and quench of 2 cells with the learned potential PET-MAD, 64 runs (161 atoms): 2,192 to 5,043 s each on 4 vCPUs (AMD EPYC, Intel Xeon).", "r²SCAN relaxation in our DFT code, 128 runs (161 atoms): 113 to 1,314 s each on 16 vCPUs (AMD EPYC, Intel Xeon).", "HSE06 single point in our DFT code, 4 runs (161 atoms): 537 to 1,134 s each on 16 vCPUs (AMD EPYC, Intel Xeon)."]}